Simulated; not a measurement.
{"formula": "Sc3GaC", "space_group": "Pm-3m", "property": "surface energy and work function", "of": {"face": "(1 0 0)", "terminations": ["ScGa, with Sc2C at 2.23 Å beneath it as cut", "Sc2C, with ScGa at 2.23 Å beneath it as cut"]}, "method": {"name": "r²SCAN on a slab", "program": "dft", "known_error": "In our r²SCAN tests, work functions were 0.2 eV too low on average and up to 0.7 (37 faces of 16 crystals), and five elements' mean surface energies within 21% of measurement; compounds' are untested."}, "notes": ["The surface stress is rough: in our test on one face of a metal, it went from 0.8 to 1.9 N/m with the mesh and the thickness.", "The cut breaks 20.1 Sc–Ga (3.16 Å), 20.1 Sc–Sc (3.16 Å) and 5.0 Sc–C (2.23 Å) bonds per nm², for the two new faces together.", "The slab's two sides differ, so its energy and stress are their means, and any pair of numbers is in the order of the terminations.", "The slab is bare and stoichiometric. A learned potential (PET-OMat) chose its cut and starting positions, from which r²SCAN relaxed it, with its middle held. A reconstruction may have been missed, and no other thickness was tried."], "caution": "The crystal's structure or ground state is in some doubt; see the notes after the results.", "structure": {"cell": {"a": 4.467}, "sites": [["Sc", "3c", 0, 0.5, 0.5], ["Ga", "1a", 0, 0, 0], ["C", "1b", 0.5, 0.5, 0.5]], "relaxed_in": "r²SCAN", "starting_structure": "a calculated one from the Materials Project", "slab": {"atoms": 15, "thickness_A": 13.4, "surface_cell": {"a": 4.47, "b": 4.47, "gamma": 90.0}}}, "values": {"mean_surface_energy_J_per_m2": 1.58, "work_function_eV": [3.24, 3.42], "mean_tensile_surface_stress_averaged_over_directions_N_per_m": 0.6, "outer_atoms_move_out_from_slab_middle_A": [{"Sc": -0.07, "Ga": -0.37}, {"Sc": -0.04, "C": -0.03}]}, "ground_state": {"method": "r²SCAN", "program": "dft", "energy_above_hull_meV_per_atom": 0, "magnetic_order": "none"}, "notes_on_the_results": {"notes": ["The remaining notes are on the crystal's structure and ground state.", "The ground state's bands, in r²SCAN, touch or overlap only slightly, and that functional can close a real gap."]}, "run_times": {"this_property": ["The learned potential PET-OMat, first guess at the structure, which DFT may not use (5 atoms): 8 s on 4 vCPUs (Intel Xeon).", "The learned potential PET-OMat, screening and relaxations of candidate slabs, 3 runs (at most 112 atoms): from 34 s (1 face) to 84 s (7 faces) on 16 vCPUs, summing to 2.5 min.", "r²SCAN relaxation in a fixed cell (15 atoms, 81 k-points, cell with vacuum, 5 steps): 29 s on 4 vCPUs (Intel Xeon 6975P-C).", "r²SCAN single point, 3 runs: from 17 s (5 atoms, 2,535 k-points) to 32 s (5 atoms, 2,457 k-points) on 4 vCPUs, summing to 73 s.", "r²SCAN relaxation in a fixed cell, 3 runs (cell with vacuum): from 36 s (25 atoms, 54 k-points, 4 steps) to 2.3 min (60 atoms, 24 k-points, 7 steps) on 16 vCPUs (Intel Xeon), summing to 3.6 min.", "r²SCAN single point, 4 runs: from 29 s (30 atoms, 81 k-points, cell with vacuum) to 86 s (60 atoms, 45 k-points, cell with vacuum) on 16 vCPUs (Intel Xeon), summing to 3.4 min.", "r²SCAN single point (5 atoms, 2,106 k-points): 24 s on 4 vCPUs (AMD EPYC).", "Together these used 2.7 vCPU-hours.", "These runs were for 4 cuts of its faces together."]}}